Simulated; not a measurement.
{"formula": "In3AlN4", "space_group": "Cm", "property": "point defect", "of": {"defect": "N on In's site", "site": ["In", "2a", 0, 0, 0]}, "method": {"name": "HSE06 supercell at one k-point, with the atoms held where r²SCAN left them after a search in PBEsol, and corrected for its size", "program": "VASP 6.6.1, with our DFT code for the band gap and the permittivities, and pydefect 0.10.1 for the correction", "known_error": "This sort of defect wasn't checked systematically, but donors' levels deeper than 0.1 eV were 0.3 eV from measured ones on average, and anion vacancies' 0.5 eV."}, "notes": ["Charges from +2 to 0 were calculated, in a supercell of 72 atoms whose images lie 10.3 Å apart. There, at one mean-value k-point, away from Γ, VASP relaxed twelve defect structures with PBEsol, and then, with r²SCAN, the best at each charge that the defect held. A relaxation stops, often at its first step in the second functional, once it is predicted to gain under 4 meV more in the first or 8 meV in the second, and that gain is counted. One that runs out of steps may have up to 50 meV left. The size correction (after Kumagai and Oba) uses a static permittivity of 11.2 to 12.2 by axis. Of three sites it is on the one that is lowest at a charge of +2, by 0.82 and 0.85 eV in PBEsol. Its other charges were started only there, and on another site its levels may differ.", "Only the nearest neighbours are listed, so longer bonds may be left out."], "caution": "Some of these results are doubtful; see the notes after them.", "structure": {"cell": {"a": 12.596, "b": 3.421, "c": 5.952, "beta": 117.86}, "sites": [["In", "2a", 0, 0, 0], ["In", "2a", 0.2424, 0, 0.9055], ["In", "2a", 0.4867, 0, 0.4897], ["Al", "2a", 0.7442, 0, 0.4169], ["N", "2a", 0.1964, 0, 0.2227], ["N", "2a", 0.4326, 0, 0.0973], ["N", "2a", 0.6818, 0, 0.6555], ["N", "2a", 0.9157, 0, 0.5901]], "relaxed_in": "r²SCAN", "starting_structure": "an ordered model of a disordered alloy, made by putting other elements into a structure from the Materials Project or the Crystallography Open Database and relaxing it with the learned potential PET-OMat"}, "values": {"host_band_gap_eV": 1.41, "stable_charges": [2, 1, 0], "further_charges_may_be_stable": true, "transition_levels": [{"charges": "+2/+1", "above_valence_band_eV": 0.98, "below_conduction_band_eV": 0.43}, {"charges": "+1/0", "above_valence_band_eV": null, "below_conduction_band_eV": null}]}, "ground_state": {"method": "r²SCAN", "program": "our DFT code", "energy_above_hull_meV_per_atom": 69, "magnetic_order": "none"}, "notes_on_the_results": {"notes": ["VASP then ran HSE06 on four of the defect's structures and on the perfect cell, with the atoms held. Those are the states that were stable in r²SCAN or might become so, and the hybrid hasn't tested any other charge. The valence-band top is the perfect cell's highest level, moved by r²SCAN's step from its k-point to the true top, and the gap of 1.4 eV is HSE06's by our DFT code.", "As the Fermi level rises through the gap, the defect's charge seems to go from +2 to +1, then 0. (+2/+1) lies 0.98 eV above the valence-band top and 0.43 eV below the conduction-band bottom. (+1/0) isn't settled: at a charge of 0, a further electron may well be held like the one before it, but this method can't show by how much. It isn't known whether the defect can turn negative.", "Counting from the valence-band top, the study from r²SCAN's energies, in the same gap, has (+2/+1) at 0.92 eV; (+1/0) not settled. That study's energy at a charge of +1 isn't plain r²SCAN's, whose self-interaction tends to spread a carrier. The trapped electron's energy is taken from its orbital, as calculated in the same structure without that carrier. Not all of that study's levels are settled.", "At a charge of +2, it has 3 N at 1.36 to 1.40 Å, where In had 4 N at 2.11 to 2.19 Å, and lies 0.7 Å off the site. At a charge of +1, with one unpaired electron and 52% of the atoms' spin on one N, it has 3 N at 1.39 to 1.43 Å, where In had 4 N at 2.11 to 2.19 Å, and lies 0.7 Å off the site.", "At a charge of +2, HSE06 leaves a force of 1.0 eV/Å, net of any in the perfect cell, on an atom, so that state might gain up to some tenths of an eV by relaxing. With self-interaction taken out, the study in r²SCAN traps an electron 0.49 eV from the conduction-band bottom, at a charge of +1. Methods can differ by half an eV or more on such a carrier, even on one structure.", "These further numbers aren't settled. By HSE06's own states, at +2, +1 and 0, (+1/0) lies 0.26 eV inside the conduction band.", "The study in r²SCAN has these doubts, which the hybrid hasn't tested. A separate search, for the crystal's doping limits, found this defect lower, with a formation energy at the valence-band top of 3.15 eV at a charge of +3, though perhaps on another site. So a stable charge or a level may be missing or wrong here.", "The remaining notes are on the crystal's structure and ground state.", "At its size, the gap in r²SCAN is typically 20 to 40% too narrow, by our tests, and can be under half the real one."]}, "run_times": {"this_property": ["Our DFT code, r²SCAN single point (8 atoms, 80 k-points): 5 s on 4 vCPUs (AMD EPYC).", "Our DFT code, HSE06 single point (8 atoms, 135 k-points): 39 s on 16 vCPUs (AMD EPYC).", "Our DFT code, r²SCAN single point with band energies (8 atoms, 225 k-points, bands at 4 k-points): 9 s on 4 vCPUs (AMD EPYC).", "Our DFT code, r²SCAN DFPT Γ-point phonons, permittivity and Born charges with their ground state (8 atoms, 384 k-points, 384-point k-mesh for the density and further k-points of its own for the field's response): 61 s on 16 vCPUs (AMD EPYC).", "pydefect, finite-size charge corrections, 19 runs: 2 to 3 s each on 4 vCPUs, summing to 41 s.", "Its runs, timed or not, include those on the perfect crystal, and the semilocal search for the defect's structures."]}}